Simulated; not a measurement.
{"formula": "HgIn2Se4", "space_group": "I-4", "property": "band gap under pressure", "method": {"name": "r²SCAN+rVV10, from cells of slightly less and more volume with the shape and atoms relaxed, at 0 K", "program": "dft", "known_error": "In our tests of r²SCAN on nine mostly stiff crystals without moments, the gap's dE/d ln V was on average 1.0 eV from the measured one and its dE/dP 7 meV per GPa, though a soft crystal's error per GPa can be many times that."}, "notes": ["The slopes leave out spin–orbit coupling, which can change them.", "The remaining notes are on the crystal's structure and ground state.", "Without spin–orbit coupling, a narrow gap in r²SCAN+rVV10 of a compound of Sb, Te, Hg or Tl can be too wide as well as too narrow.", "With spin–orbit coupling a gap in r²SCAN+rVV10 is usually too narrow, so it needn't be nearer the real one than the gap without."], "caution": "Some of these results are doubtful; see the notes after them.", "values": {"gap_slope_with_pressure_meV_per_GPa": -6.7, "gap_slope_with_log_volume_eV": 0.23, "least_direct_gap_slope_with_log_volume_eV": 0.23, "hydrostatic_bulk_modulus_GPa": 33.8}, "structure": {"cell": {"a": 5.877, "c": 11.575}, "sites": [["Hg", "2a", 0, 0, 0], ["In", "2b", 0, 0, 0.5], ["In", "2c", 0, 0.5, 0.25], ["Se", "8g", 0.2217, 0.2674, 0.639]], "relaxed_in": "r²SCAN+rVV10", "starting_structure": "a measured one from the Crystallography Open Database"}, "ground_state": {"method": "r²SCAN+rVV10", "program": "dft", "energy_above_hull_meV_per_atom": 0, "band_gap_eV": 1.0, "band_gap_with_spin_orbit_eV": 0.88, "magnetic_order": "none"}, "notes_on_the_results": {"notes": ["With 2% less and more volume (steps of 0.02 in ln V), and the shape and atoms relaxed, the pressure changes by +0.71 and −0.65 GPa, which is a bulk modulus of 33.8 GPa. Each 1% of volume changes a by 0.37% and c by 0.26%.", "The r²SCAN+rVV10 gap changes by −7 meV when squeezed and by +2 meV when stretched, so dE/d ln V is 0.23 eV and dE/dP is −6.7 meV per GPa. The two sides differ, so that slope is rough.", "The gap stays direct, so the least direct gap has nearly the same slope.", "A slope of under 1 eV in the volume is within the method's error, so even its sign is unsure."]}, "run_times": {"this_property": ["r²SCAN+rVV10 relaxation in a fixed cell, 5 runs (7 atoms, 200 k-points): from 8 s (1 step) to 15 s (4 steps) on 16 vCPUs (AMD EPYC), summing to 55 s.", "r²SCAN+rVV10 single point with band energies, 3 runs (7 atoms, bands at 44 k-points): from 14 s (4×4×4 k-mesh) to 18 s (128 k-points) on 4 vCPUs (AMD EPYC), summing to 49 s.", "Together these used 18 vCPU-minutes."]}}